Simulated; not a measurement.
{"formula": "K2Ge3Br8", "space_group": "C2/m", "property": "Bader charges", "method": {"name": "r²SCAN+rVV10, with Bader's analysis of the density", "program": "our DFT code", "known_error": "In our tests on over 100 crystals, our DFT code's and VASP's mean charges of an element differed by 0.01 e in the median, and by about 0.3 e at most, in perchlorates, where our DFT code's match a calculation with all the electrons."}, "notes": ["Sites are numbered by element in the order of the structure's list, and are given only where an element's atoms differ by 0.05 e or more.", "A Bader charge is not an oxidation state: in a salt it's usually smaller, and in an alloy it also counts how the atoms share the space.", "Our own script averages the atoms' charges, and gives any maximum of the density on a bond between two like atoms of a non-metal or metalloid to those atoms.", "The remaining notes are on the crystal's structure and ground state.", "The gap of a halide in r²SCAN+rVV10 is typically 25 to 35% too narrow, by our tests."], "structure": {"cell": {"a": 15.672, "b": 8.075, "c": 7.135, "beta": 107.25}, "sites": [["K", "4i", 0.2584, 0, 0.8268], ["Ge", "2a", 0, 0, 0], ["Ge", "4h", 0, 0.2584, 0.5], ["Br", "4i", 0.1134, 0, 0.3893], ["Br", "4i", 0.3923, 0, 0.5584], ["Br", "8j", 0.1039, 0.2436, 0.8935]], "relaxed_in": "r²SCAN+rVV10", "starting_structure": "a calculated one from the Alexandria database"}, "values": {"mean_charges_e": {"K": 0.85, "Ge": 1.02, "Br": -0.6}, "charges_of_unlike_sites_e": {"Br1": -0.59, "Br2": -0.56, "Br3": -0.62}, "mean_basin_volumes_Å3": {"K": 21.8, "Ge": 17.8, "Br": 39.0}}, "ground_state": {"method": "r²SCAN+rVV10", "program": "our DFT code", "energy_above_hull_meV_per_atom": 41, "magnetic_order": "none"}, "notes_on_the_results": {"notes": ["The basins leave out 5% of the cell, where the density is under 0.001 electrons per bohr³."]}, "run_times": {"this_property": ["Our DFT code, r²SCAN+rVV10 single point with Bader charges (13 atoms, 100 k-points): 16 s on 16 vCPUs (Intel Xeon)."]}}